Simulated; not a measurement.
{"formula": "AlSb", "space_group": "F-43m", "property": "point defect", "of": {"defect": "Eu on Al's site"}, "method": {"name": "HSE06 supercell at one k-point, with the atoms relaxed from where r²SCAN+rVV10 left them after a search in PBEsol, and corrected for its size, with r²SCAN+rVV10's changes of energy in a larger supercell of 128 atoms", "program": "VASP 6.6.1, with our DFT code for the band gap and the permittivities, and pydefect 0.10.1 for the correction", "known_error": "Levels of a 4f shell weren't checked against measurement, but in r²SCAN Eu's lay 1.1 and 2.9 eV nearer the valence band, in two crystals, than an empirical model of spectra puts them; those tests had no larger supercell and no relaxation in the hybrid."}, "notes": ["Charges from +2 to −4 were calculated, in a supercell of 54 atoms whose images lie 13.1 Å apart. There, at one mean-value k-point, away from Γ, VASP relaxed 23 defect structures with PBEsol, and then, with r²SCAN+rVV10, the best at each charge that the defect held. A relaxation stops, often at its first step in the second functional, once it is predicted to gain under 4 meV more in the first or 8 meV in the second, and that gain is counted. One that runs out of steps may have up to 50 meV left. The size correction (after Kumagai and Oba) uses a static permittivity of 11.4.", "Each charge's spin was set by Hund's rule. An electron that might trap itself beside it wasn't sought.", "The remaining notes are on the crystal's structure and ground state.", "The gap in r²SCAN+rVV10 is typically 20 to 30% too narrow, by our tests.", "With spin–orbit coupling a gap in r²SCAN+rVV10 is usually too narrow, so it needn't be nearer the real one than the gap without."], "caution": "Some of these results are doubtful; see the notes after them.", "values": {"stable_charges": null, "transition_levels": null}, "structure": {"cell": {"a": 6.158}, "sites": [["Al", "4a", 0, 0, 0], ["Sb", "4c", 0.25, 0.25, 0.25]], "relaxed_in": "r²SCAN+rVV10", "starting_structure": "a measured one from the Crystallography Open Database"}, "ground_state": {"method": "r²SCAN+rVV10", "program": "our DFT code", "energy_above_hull_meV_per_atom": 0, "magnetic_order": "none"}, "notes_on_the_results": {"notes": ["VASP then relaxed the perfect cell and five of the defect's structures in HSE06, on the same lattice but without dispersion forces. The perfect cell's atoms hardly moved. The valence-band top is the perfect cell's highest level, moved by r²SCAN's step from its k-point to the true top, and the gap of 1.8 eV is HSE06's by our DFT code. These values leave out spin–orbit coupling, which narrows the ground state's gap by 0.21 eV.", "With r²SCAN+rVV10, VASP also relaxed the states that are stable or nearly so in a larger supercell, of 128 atoms whose images lie 17.4 Å apart, and corrected them likewise. That changed their energies by +0.48 eV at +1, +0.15 eV at 0 and +0.06 eV at −1. HSE06 wasn't run in that cell, and its energies at those charges are given the same changes.", "Its levels in HSE06 aren't settled, since not every run finished soundly.", "Counting from the valence-band top, the study from r²SCAN+rVV10's energies, in the same gap, has (+1/0) at 0.52 eV; (0/−1) at 0.68 eV.", "These further numbers aren't settled. By HSE06's own states, at +2, +1 and −1, (+1/−1) lies 0.61 eV above the valence-band top."]}, "run_times": {"this_property": ["Our DFT code, r²SCAN single point, 2 runs (2 atoms): 2 s (6×6×6 k-mesh) and 2 s (9×9×9 k-mesh) on 4 vCPUs (AMD EPYC).", "Our DFT code, r²SCAN single point with band energies, 3 runs (2 atoms): from 2 s (6×6×6 k-mesh, bands at 46 k-points) to 3 s (6×6×6 k-mesh, bands at 19 k-points) on 4 vCPUs (AMD EPYC), summing to 7 s.", "Our DFT code, HSE06 single point with band energies (2 atoms, 6×6×6 k-mesh, bands at 3 k-points): 6 s on 16 vCPUs (AMD EPYC).", "Our DFT code, r²SCAN DFPT Γ-point phonons, permittivity and Born charges with their ground state (2 atoms, 6×6×6 k-mesh, 11×11×11 k-mesh for the density and further k-points of its own for the field's response): 11 s on 4 vCPUs (AMD EPYC).", "pydefect, finite-size charge corrections, 29 runs: 2 to 3 s each on 4 vCPUs, summing to 62 s.", "Its runs, timed or not, include those on the perfect crystal, and the semilocal search for the defect's structures."]}}